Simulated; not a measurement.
{"formula": "Ge", "crystal": "Ge", "space_group": "Fd-3m", "property": "how much a point defect lowers the lattice thermal conductivity", "of": {"defect": "Co on Ge's site", "site": "8a (0.125, 0.125, 0.125)", "charge": 0, "unpaired_electrons": 1, "guest's_distance_from_that_site_in_r²SCAN_Å": 0.0, "masses_amu": {"Co": 58.9, "Ge": 72.6}, "1e20_per_cm3_as_percent_of_the_atoms": 0.23}, "series": ["Defects on Ge's site in Ge, at a charge of 0, as scatterers of heat", "Co on Ge's site in Ge, at each charge, as a scatterer of heat", "Co on Ge's site in different crystals, at a charge of 0, as a scatterer of heat"], "method": {"programs": "VASP 6.6.1 for the forces, phono3py 4.13 for three-phonon scattering and the Boltzmann equation, FourPhonon 1.3 for four-phonon scattering, and our own scripts for the sum over the three lowest branches, isotope scattering (by Tamura's formula), relaxations, force constants and T-matrix", "steps": ["The defect's spin and starting structure were taken from a separate search of ours in VASP, among several structures. By that search's energies in r²SCAN, set against HSE06's band edges, this is its stable charge for Fermi levels from 0 to 0.22 eV above the valence-band top, in a gap of 0.76 eV.", "It was relaxed in r²SCAN in supercells of 64 and 216 sites, and from r²SCAN's structure in HSE06 and in PBEsol in 64, each at that method's own lattice constants, with its spin held. Since one k-point can distort a defect in the small supercell, r²SCAN relaxed it there with 4 symmetric ones, and the force that one alone then leaves was taken out of the other two methods' relaxations. Its distances and stretching constants are given for the large supercell in r²SCAN, and for the small one in the other two. ", "In each of those, force constants were calculated for the guest and its first neighbours, and for any far-moved or spin-bearing atoms and their neighbours, by moves of ±0.02 Å, with symmetry used for equivalent atoms. In r²SCAN's small supercell that was done for the nearest 17 atoms, out to about the second neighbours, and every method takes the outer ones' part from there. HSE06 and PBEsol take the change from the small supercell to the large one from r²SCAN. Further out, to about 11 Å, the change in the force constants comes from the defect's strain and the pure crystal's third-order constants.", "Each phonon's rate of scattering is the T-matrix's, which holds to all orders for one defect in an endless crystal (after Mingo and others, 2010). It's averaged over the defect's orientations, multiplied by the concentration, and added to the phonon's other rates. A rate that is given for a frequency is a weighted mean over the phonons within about 12% of it, each scaled to it as the fourth power (or within about 20% and as the square, for the pure crystal's). So near a sharp resonance it can be far from the rate at that very frequency. Mass and bonds interfere, so their separate parts don't add up to the whole. A resonance here is a frequency at which one scattering channel's phase shift rises through an odd multiple of π/2, where that channel scatters as strongly as it can. It may be sharp or very broad, and is counted only if the shift goes on by at least 0.1π before it falls back. The shifts are found with the crystal's spectrum smoothed over about 0.2% of its highest frequency, so a resonance that needs a sharper feature of that spectrum, such as a flat band's edge, isn't counted. In 200 tests on coarser grids of frequencies and wavevectors, 96% gave the same result within 3%. In the others the lowest resonance moved by up to 60%, or was found on only one grid.", "The pure crystal was relaxed in each method, at 0 K and with no thermal expansion. HSE06's was relaxed in r²SCAN with the hybrid's change in the forces and stress added, as found in a supercell of 64 atoms.", "Its harmonic force constants come from moving each atom by ±0.02 Å, in r²SCAN in a supercell of 216 atoms. HSE06's and PBEsol's are those, plus the method's own difference from r²SCAN in 64 atoms. Each supercell has one k-point, away from Γ, and a cutoff of 420 eV. The host's Ge has its d shell in the PAW core.", "Its third- and fourth-order constants were fitted to the forces in small, randomly shaken supercells, in r²SCAN and in PBEsol. HSE06 has no fit of its own. It takes r²SCAN's, with the third order multiplied by 1.01, the ratio of the two methods' cubic forces in one shaken supercell.", "The conductivity is the lattice's alone, with three-phonon, four-phonon and natural isotope scattering, and is a mean over directions unless one is named. Relaxation times were summed over a mesh of 29,791 wavevectors, except in the three lowest branches, which our own script summed over 6,000 distinct ones that crowd towards Γ. There the three- and four-phonon rates are interpolated, with the three-phonon ones near Γ calculated on meshes two and four times as fine. For longer waves than were calculated, both are taken to fall as the square of the frequency. What the full solution of the Boltzmann equation adds to the relaxation times' result was taken from a mesh of 9,261 wavevectors, and the tunnelling between branches was added."], "known_error": "This method missed our pass mark against measurements at 300 K. For 11 impurities that give few free carriers, r²SCAN's added thermal resistivity is typically off by a factor of 1.6, either way, where the mark was 1.5. The worst three are off by 2.5 to 3, and the conductivity itself typically by 22%. Of 21 pairs of their samples that differ clearly, 15 are in the right order. A twelfth impurity gave no result. The change in the force constants is cut off beyond the nearest atoms, in every method alike. Against r²SCAN's own forces for a frozen sound wave, on ten dopants, that put the bonds' part of the scattering off by about 10% in the middle of the acoustic band, and by a typical factor of 1.5 (2.7 at worst) at the lowest frequencies tested, either way. Against published calculations of 12 defects, r²SCAN's added resistivity is within 40% for nine. For three shallow dopants it's about two to four times smaller than theirs, which we haven't explained."}, "results": {"r²SCAN": {"mean_conductivity_at_300_K_W_per_m_K": {"pure": 57.9, "1e17 per cm³": 57.8, "1e18 per cm³": 56.9, "1e19 per cm³": 50.9, "1e20 per cm³": 32.2, "1e21 per cm³": 12.0}, "defects_per_cm3_that_lower_it_by": {"a tenth": 7.7e+18, "half": 1.4e+20}, "with_1e20_defects_per_cm3": {"fall_at_300_K_percent": 44, "added_thermal_resistivity_at_300_K_m_K_per_kW": 14, "conductivity_at_300_K_with_part_of_the_scattering_W_per_m_K": {"the change of mass alone": 57.1, "the change of the bonds alone": 32.0}, "other_conductivities_W_per_m_K": {"at 200 K": {"pure": 90.7, "with_defects": 43.6}, "at 400 K": {"pure": 42.4, "with_defects": 25.8}, "at 600 K": {"pure": 27.0, "with_defects": 18.6}, "with boundaries that limit free paths to 20 nm, at 300 K": {"pure": 8.64, "with_defects": 6.61}, "with boundaries that limit free paths to 100 nm, at 300 K": {"pure": 19.9, "with_defects": 12.4}, "with boundaries that limit free paths to 1000 nm, at 300 K": {"pure": 37.5, "with_defects": 20.1}}, "below_which_half_of_the_heat_is_carried_by_relaxation_times_at_300_K": {"frequency_THz": {"pure": 1.7}, "free_path_nm": {"pure": 270}}, "mean_scattering_rates_of_phonons_at_300_K_per_ns": {"0.5 THz": {"by_the_defects": 0.14, "by_their_mass_alone": 0.00039, "by_their_bonds_alone": 0.14, "in_the_pure_crystal": 0.72}, "1 THz": {"by_the_defects": 2.9, "by_their_mass_alone": 0.0068, "by_their_bonds_alone": 2.9, "in_the_pure_crystal": 3.2}, "1.5 THz": {"by_the_defects": 36, "by_their_mass_alone": 0.046, "by_their_bonds_alone": 36, "in_the_pure_crystal": 8.7}, "2 THz": {"by_the_defects": 63, "by_their_mass_alone": 0.35, "by_their_bonds_alone": 63, "in_the_pure_crystal": 21}, "3 THz": {"by_the_defects": 56, "by_their_mass_alone": 1.4, "by_their_bonds_alone": 58, "in_the_pure_crystal": 58}, "4 THz": {"by_the_defects": 16, "by_their_mass_alone": 0.73, "by_their_bonds_alone": 17, "in_the_pure_crystal": 55}}}, "lowest_resonance": "none up to 5 THz, below which over 90% of the pure crystal's heat is carried", "the_guest's_neighbours": [{"to": "1 Ge", "distance_Å": 2.3, "stretching_constant_eV_per_Å2": 7.6}, {"to": "3 Ge", "distance_Å": 2.31, "stretching_constant_eV_per_Å2": 6.7}], "Ge's_neighbours_in_the_pure_crystal": [{"to": "4 Ge", "distance_Å": 2.46, "stretching_constant_eV_per_Å2": 6.8}], "principal_stiffnesses_against_moving_that_atom_alone_eV_per_Å2": {"Co": [11.4, 11.4, 12.8], "Ge in the pure crystal": [11.7, 11.7, 11.7]}}, "HSE06": {"mean_conductivity_at_300_K_W_per_m_K": {"pure": 63.6, "1e17 per cm³": 63.5, "1e18 per cm³": 62.1, "1e19 per cm³": 54.0, "1e20 per cm³": 31.9, "1e21 per cm³": 10.8}, "defects_per_cm3_that_lower_it_by": {"a tenth": 5.5e+18, "half": 1e+20}, "with_1e20_defects_per_cm3": {"fall_at_300_K_percent": 50, "added_thermal_resistivity_at_300_K_m_K_per_kW": 16, "conductivity_at_300_K_with_part_of_the_scattering_W_per_m_K": {"the change of mass alone": 62.8, "the change of the bonds alone": 31.5}, "other_conductivities_W_per_m_K": {"at 200 K": {"pure": 99.6, "with_defects": 42.3}, "at 400 K": {"pure": 46.5, "with_defects": 25.9}, "at 600 K": {"pure": 29.7, "with_defects": 19.0}, "with boundaries that limit free paths to 20 nm, at 300 K": {"pure": 8.86, "with_defects": 6.68}, "with boundaries that limit free paths to 100 nm, at 300 K": {"pure": 20.7, "with_defects": 12.3}, "with boundaries that limit free paths to 1000 nm, at 300 K": {"pure": 39.8, "with_defects": 19.4}}, "below_which_half_of_the_heat_is_carried_by_relaxation_times_at_300_K": {"frequency_THz": {"pure": 1.7}, "free_path_nm": {"pure": 320}}, "mean_scattering_rates_of_phonons_at_300_K_per_ns": {"0.5 THz": {"by_the_defects": 0.18, "by_their_mass_alone": 0.00037, "by_their_bonds_alone": 0.18, "in_the_pure_crystal": 0.64}, "1 THz": {"by_the_defects": 4.1, "by_their_mass_alone": 0.0065, "by_their_bonds_alone": 4.1, "in_the_pure_crystal": 2.8}, "1.5 THz": {"by_the_defects": 65, "by_their_mass_alone": 0.043, "by_their_bonds_alone": 65, "in_the_pure_crystal": 8.0}, "2 THz": {"by_the_defects": 66, "by_their_mass_alone": 0.33, "by_their_bonds_alone": 66, "in_the_pure_crystal": 18}, "3 THz": {"by_the_defects": 58, "by_their_mass_alone": 1.4, "by_their_bonds_alone": 61, "in_the_pure_crystal": 58}, "4 THz": {"by_the_defects": 31, "by_their_mass_alone": 0.98, "by_their_bonds_alone": 32, "in_the_pure_crystal": 53}}}, "lowest_resonance": {"frequency_THz": 1.8}, "the_guest's_neighbours": [{"to": "1 Ge", "distance_Å": 2.38, "stretching_constant_eV_per_Å2": 6.9}, {"to": "3 Ge", "distance_Å": 2.4, "stretching_constant_eV_per_Å2": 5.1}], "Ge's_neighbours_in_the_pure_crystal": [{"to": "4 Ge", "distance_Å": 2.46, "stretching_constant_eV_per_Å2": 7.2}], "principal_stiffnesses_against_moving_that_atom_alone_eV_per_Å2": {"Co": [9.1, 9.1, 11.2], "Ge in the pure crystal": [12.1, 12.1, 12.1]}}, "PBEsol": {"mean_conductivity_at_300_K_W_per_m_K": {"pure": 48.4, "1e17 per cm³": 48.4, "1e18 per cm³": 47.7, "1e19 per cm³": 43.2, "1e20 per cm³": 28.2, "1e21 per cm³": 11.8}, "defects_per_cm3_that_lower_it_by": {"a tenth": 9.1e+18, "half": 1.6e+20}, "with_1e20_defects_per_cm3": {"fall_at_300_K_percent": 42, "added_thermal_resistivity_at_300_K_m_K_per_kW": 15, "conductivity_at_300_K_with_part_of_the_scattering_W_per_m_K": {"the change of mass alone": 47.9, "the change of the bonds alone": 28.2}, "other_conductivities_W_per_m_K": {"at 200 K": {"pure": 77.1, "with_defects": 39.2}, "at 400 K": {"pure": 35.0, "with_defects": 22.3}, "at 600 K": {"pure": 21.8, "with_defects": 15.6}, "with boundaries that limit free paths to 20 nm, at 300 K": {"pure": 7.3, "with_defects": 5.52}, "with boundaries that limit free paths to 100 nm, at 300 K": {"pure": 16.0, "with_defects": 10.1}, "with boundaries that limit free paths to 1000 nm, at 300 K": {"pure": 30.3, "with_defects": 16.7}}, "below_which_half_of_the_heat_is_carried_by_relaxation_times_at_300_K": {"frequency_THz": {"pure": 1.4}, "free_path_nm": {"pure": 370}}, "mean_scattering_rates_of_phonons_at_300_K_per_ns": {"0.5 THz": {"by_the_defects": 0.18, "by_their_mass_alone": 0.0005, "by_their_bonds_alone": 0.18, "in_the_pure_crystal": 0.77}, "1 THz": {"by_the_defects": 3.9, "by_their_mass_alone": 0.0092, "by_their_bonds_alone": 3.9, "in_the_pure_crystal": 3.5}, "1.5 THz": {"by_the_defects": 60, "by_their_mass_alone": 0.078, "by_their_bonds_alone": 60, "in_the_pure_crystal": 12}, "2 THz": {"by_the_defects": 65, "by_their_mass_alone": 0.62, "by_their_bonds_alone": 68, "in_the_pure_crystal": 34}, "3 THz": {"by_the_defects": 71, "by_their_mass_alone": 1.5, "by_their_bonds_alone": 71, "in_the_pure_crystal": 80}, "4 THz": {"by_the_defects": 7.0, "by_their_mass_alone": 0.33, "by_their_bonds_alone": 8.3, "in_the_pure_crystal": 99}}}, "lowest_resonance": "none up to 4.3 THz, below which over 90% of the pure crystal's heat is carried", "the_guest's_neighbours": [{"to": "3 Ge", "distance_Å": 2.28, "stretching_constant_eV_per_Å2": 7.4}, {"to": "1 Ge", "distance_Å": 2.28, "stretching_constant_eV_per_Å2": 8.0}], "Ge's_neighbours_in_the_pure_crystal": [{"to": "4 Ge", "distance_Å": 2.47, "stretching_constant_eV_per_Å2": 6.6}], "principal_stiffnesses_against_moving_that_atom_alone_eV_per_Å2": {"Co": [12.6, 12.6, 13.9], "Ge in the pure crystal": [10.9, 10.9, 10.9]}}}, "agreement": "At 300 K, 1e20 of these defects per cm³ lower the mean conductivity by 44% in r²SCAN, 50% in HSE06 and 42% in PBEsol. So the methods agree closely on the added resistivity, whose largest value is 1.13 times the smallest. Beside that of the Ge that it replaces, the guest's mean stiffness is 1% higher in r²SCAN, 19% lower in HSE06 and 20% higher in PBEsol, so they disagree on that change's sign. In every method the change of the bonds alone scatters more than that of mass. The lowest resonance is at 1.8 THz in HSE06, but r²SCAN and PBEsol have none in the range that was searched.", "structure": {"host": {"cell_in_Å": {"r²SCAN": {"a": 5.68}, "HSE06": {"a": 5.675}, "PBEsol": {"a": 5.701}}, "sites_in_r²SCAN": [["Ge", "8a", 0.125, 0.125, 0.125]], "origin_choice": 2, "starting_structure": "a measured one from the Crystallography Open Database"}, "the_guest's_place_in_r²SCAN_as_fractions_of_the_cell": [0.125, 0.125, 0.125], "nearby_atoms_in_r²SCAN_in_Å_from_the_guest_with_x_along_a_and_y_in_the_plane_of_a_and_b": [["Co", 0.0, 0.0, 0.0], ["Ge", -1.33, 1.33, 1.33], ["Ge", 1.35, -1.35, 1.31], ["Ge", 1.35, 1.31, -1.35], ["Ge", -1.3, -1.35, -1.35], ["Ge", -2.81, -2.8, 0.0], ["Ge", 2.8, 2.81, 0.0], ["Ge", 0.0, 2.81, -2.8], ["Ge", -2.81, 0.0, -2.8], ["Ge", 0.0, -2.8, 2.81], ["Ge", 2.8, 0.0, 2.81], ["Ge", -0.04, 2.83, 2.83], ["Ge", -0.01, -2.83, -2.83], ["Ge", -2.82, 0.04, 2.83], ["Ge", 2.83, 0.01, -2.83], ["Ge", -2.82, 2.83, 0.04], ["Ge", 2.83, -2.83, 0.01]]}, "notes": {"on all the methods": ["These values are for this defect alone, spread at random, with no clusters or precipitates. The higher concentrations may be far more than the crystal can dissolve.", "Scattering by the defect's spin, or by its hopping between equivalent distortions, is left out.", "Spin–orbit coupling is left out.", "In r²SCAN, the added resistivity at 1e20 per cm³ changes by 2.1% without the finest mesh of wavevectors, by relaxation times, and by 8.7% if the second neighbours' own force constants come from the strain alone.", "In the small supercell, one k-point leaves a force of up to 0.32 eV/Å in r²SCAN on the structure that was relaxed with several. So the defect feels its periodic images strongly there, and the other methods' differences from r²SCAN are less sure.", "The pure crystal's band gap closes, or nearly so, at Γ in PBEsol. The supercells' k-points avoid Γ, and have a gap.", "The pure crystal's own force constants and scattering rates were calculated once beforehand, in 178 core-hours, which the runs below leave out."], "on PBEsol": ["Its highest filled level lies only 0.31 eV below the lowest empty one of that spin. The force constants are sensitive to that gap, and phonons may also scatter by exciting the electrons, which is left out."]}, "run_times": ["r²SCAN relaxation in VASP, 2 runs (64 to 216 atoms): 636 to 4,804 s each on 32 vCPUs (AMD EPYC).", "r²SCAN relaxation in VASP (64 atoms): 136 s on 16 vCPUs (AMD EPYC).", "r²SCAN force constants in VASP, 2 runs (64 atoms): 501 to 3,455 s each on 16 vCPUs (AMD EPYC, Intel Xeon).", "the change in the force constants, and the supercell's stability, 4 runs: 1 to 2 s each on 4 vCPUs (AMD EPYC, Intel Xeon).", "r²SCAN force constants in VASP, 3 runs (216 atoms): 3,954 to 6,048 s each on 32 vCPUs (AMD EPYC, Intel Xeon).", "the T-matrix, and the Boltzmann equation in phono3py, 3 runs: 403 to 428 s each on 16 vCPUs (AMD EPYC).", "the scattering's phase shifts, for any resonances, 3 runs: 72 to 79 s each on 16 vCPUs (AMD EPYC, Intel Xeon).", "HSE06 relaxation in VASP, 2 runs (64 atoms): 680 to 4,190 s each on 16 vCPUs (AMD EPYC).", "HSE06 single point, with the orbitals' phases, in VASP (64 atoms): 502 s on 16 vCPUs (Intel Xeon).", "HSE06 force constants in VASP, 3 runs (64 atoms): 3,019 to 3,845 s each on 16 vCPUs (AMD EPYC, Intel Xeon).", "PBEsol relaxation in VASP (64 atoms): 227 s on 16 vCPUs (Intel Xeon).", "PBEsol force constants in VASP (64 atoms): 753 s on 16 vCPUs (AMD EPYC)."]}